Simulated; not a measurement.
{"formula": "Ta14VW", "space_group": "Cmmm", "property": "relaxed structure and formation energy", "method": {"name": "r²SCAN", "program": "dft", "known_error": "On magnetic metals in our tests, it missed measured formation enthalpies by 0.08 eV per atom and volumes by 2% on average. Its competing phases and elements may have used any of our builds. Put on one zero, their energies agreed within 0.13 meV per atom in nine of ten, but about one magnetic run in fifty ended in another state."}, "notes": ["A learned potential took the relaxation's first steps, and DFT finished it. No distortion of lower symmetry was looked for, except any that an order of spins or orbitals brings, so the crystal may be unstable against one.", "The values with spin–orbit coupling rest on a further run, with no atom moved and the spins started along c. All the others leave it out.", "The hull is built from a list of measured and predicted phases of these elements, in the same method. Most of those were relaxed by a learned potential and then loosely by DFT, which in a few left the potential's cell as it was.", "In our tests the cohesive energies of 22 transition metals missed by 0.4 eV per atom on average, and a compound carries its elements' errors in proportion.", "The states at the Fermi level are averaged over about 0.1 eV.", "A label such as Ta1 counts that element's sites, in the structure's order.", "The formation energy is relative to bcc Ta, bcc V and bcc W.", "Our list of phases has no other structure of this formula, so none was compared.", "r²SCAN can give a metal moments that are too large, or that the real one lacks, and can choose the wrong order."], "values": {"formation_energy_eV_per_atom": -0.009, "energy_above_hull_meV_per_atom": 30, "cohesive_energy_eV_per_atom": 7.76, "band_gap_eV": 0.0, "states_at_fermi_level_per_eV_per_atom": 1.05, "unenhanced_sommerfeld_coefficient_mJ_per_K2_per_mol_of_atoms": 2.48, "density_g_per_cm3": 16.25, "volume_Å3_per_atom": 17.68, "magnetic_order": "antiferromagnetic", "kind_of_order_is_decided_in_this_method": true, "net_moment_μB_per_formula_unit": 0.0, "formation_energy_with_spin_orbit_eV_per_atom": -0.009, "band_gap_with_spin_orbit_eV": 0.0, "states_at_fermi_level_with_spin_orbit_per_eV_per_atom": 1.07, "dimensions_of_bonding": 3, "is_polar": false, "nearest_neighbours_Å": {"Ta–W": 2.77, "Ta–V": 2.78, "Ta–Ta": 2.84}, "neighbours": {"Ta1, Ta2 and Ta3": "14 Ta (8 at 2.84 to 2.92 and 6 at 3.27 to 3.35 Å)", "Ta4": "2 V at 2.84 Å, 2 W at 2.84 Å and 10 Ta (4 at 2.85, 4 at 3.23 and 2 at 3.27 Å)", "Ta5": "12 Ta (8 at 2.84 to 2.85 and 4 at 3.27 to 3.29 Å), 1 V at 3.28 Å and 1 W at 3.30 Å", "Ta6": "1 W at 2.77 Å, 1 V at 2.78 Å and 12 Ta at 2.84 to 3.35 Å", "V": "12 Ta (4 at 2.78, 4 at 2.84 and 4 at 3.28 Å) and 2 W at 3.27 Å", "W": "12 Ta (4 at 2.77, 4 at 2.84 and 4 at 3.30 Å) and 2 V at 3.27 Å"}, "lowest_mixture_of_other_formulas": [{"formula": "Ta", "space_group": "P-42_1m", "share_of_atoms": 0.708, "formation_energy_eV_per_atom": -0.01, "lies_below_the_elements_reference": true, "structure_is_from": "the Materials Project"}, {"formula": "Ta3W", "space_group": "Immm", "share_of_atoms": 0.167, "formation_energy_eV_per_atom": -0.064, "structure_is_from": "Alexandria"}, {"formula": "Ta2V3W", "space_group": "R-3m", "share_of_atoms": 0.125, "formation_energy_eV_per_atom": -0.171, "structure_is_from": "Alexandria"}], "energy_above_that_mixture_meV_per_atom": 30}, "structure": {"cell": {"a": 6.549, "b": 9.296, "c": 9.293}, "sites": [["Ta", "2a", 0, 0, 0], ["Ta", "2b", 0.5, 0, 0], ["Ta", "4e", 0.25, 0.25, 0], ["Ta", "4f", 0.25, 0.25, 0.5], ["Ta", "8n", 0, 0.2516, 0.2491], ["Ta", "8o", 0.2483, 0, 0.259], ["V", "2c", 0.5, 0, 0.5], ["W", "2d", 0, 0, 0.5]], "relaxed_in": "r²SCAN", "before_relaxation": {"source": "a calculated one from the Alexandria database", "space_group": "Cmmm", "cell": {"a": 6.613, "b": 9.309, "c": 9.315}, "sites": [["Ta", "2a", 0, 0, 0], ["Ta", "2b", 0.5, 0, 0], ["Ta", "4e", 0.25, 0.25, 0], ["Ta", "4f", 0.25, 0.25, 0.5], ["Ta", "8n", 0, 0.2512, 0.2493], ["Ta", "8o", 0.2503, 0, 0.2604], ["V", "2c", 0.5, 0, 0.5], ["W", "2d", 0, 0, 0.5]]}}, "notes_on_the_results": {"notes": ["The relaxed crystal is itself among the listed phases, one from Alexandria."]}, "run_times": {"relaxation_and_ground_state": ["The learned potential PET-OMat, first guess at the structure, which DFT may not use (16 atoms): 8 s on 4 vCPUs (AMD EPYC).", "r²SCAN single point, 2 runs (16 atoms): 18 s (108 k-points, light settings) and 31 s (32 k-points, spin-polarised) on 4 vCPUs (Intel Xeon).", "r²SCAN single point, 11 runs (spin-polarised): from 11 s (16 atoms, 108 k-points, light settings) to 3.8 min (32 atoms, 384 k-points) on 16 vCPUs (Intel Xeon), summing to 12 min.", "r²SCAN relaxation, 3 runs (spin-polarised): from 27 s (16 atoms, 144 k-points, 5 steps) to 6.5 min (32 atoms, 384 k-points, 4 steps) on 16 vCPUs (Intel Xeon), summing to 8.8 min.", "r²SCAN single point with band energies (32 atoms, 384 k-points, bands at 136 k-points, spin-polarised): 5.1 min on 16 vCPUs (Intel Xeon).", "r²SCAN single point with density of states (32 atoms, 32 k-points, 256-point k-mesh for the density of states, spin-polarised): 1.8 min on 16 vCPUs (Intel Xeon).", "r²SCAN+SOC single point with density of states (32 atoms, 32 k-points, 256-point k-mesh for the density of states): 5.0 min on 16 vCPUs (Intel Xeon).", "Together these used 8.8 vCPU-hours."]}}